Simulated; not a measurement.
{"formula": "MoO3", "space_group": "Pnma", "property": "the band gap in LAK, TASK, mTASK or HLE17, semilocal stand-ins for a hybrid", "method": {"name": "a meta-GGA made for gaps, starting from the crystal as relaxed in r²SCAN+rVV10", "program": "VASP 6.6.1", "settings": {"functional": "TASK"}, "run_in": "TASK", "in_general": "Each meta-GGA is self-consistent on the ground state's structure and magnetic order, without spin–orbit coupling. In our tests against measured gaps, mean errors for s–p semiconductors and wide-gap insulators were: TASK +0.1 and −0.5 eV, mTASK +0.4 and +0.5, LAK −0.2 and −2.4, HLE17 −0.3 and −1.7, and r²SCAN −0.6 and −2.5. All were low for oxides with empty d shells, and TASK averaged −0.7 in oxides and fluorides. VASP gives the levels, and our own scripts find the band edges. Any check in GPAW calls Libxc through a wrapper of our own for LAK and HLE17, and makes some of its PAW files afresh."}, "structure": {"cell": {"a": 13.766, "b": 3.677, "c": 3.907}, "sites": [["Mo", "4c", 0.105, 0.25, 0.0779], ["O", "4c", 0.0889, 0.25, 0.5205], ["O", "4c", 0.2256, 0.25, 0.0345], ["O", "4c", 0.4338, 0.25, 0.4999]], "relaxed_in": "r²SCAN+rVV10", "starting_structure": "a measured one from the Crystallography Open Database"}, "values": {"band_gap_in_TASK_in_eV": 2.63, "excess_of_the_least_direct_gap_over_the_band_gap_in_TASK_in_eV": 0.86}, "notes_on_the_results": {"notes": ["Band gap in TASK, by VASP, on the structure that r²SCAN+rVV10 gave: 2.63 eV, indirect, from the zone-boundary point k = (0, 0.5, 0.5) to Γ. The least direct gap is 3.50 eV, at Γ. Here k is in the reciprocal axes of the conventional cell.", "Band gap in r²SCAN+rVV10 itself, by our DFT code in the ground state: 2.32 eV, indirect, from the zone-boundary point k = (0, 0.5, 0.5) to Γ."]}, "run_times": {"this_calculation": ["VASP, TASK ground state and band-edge search (16 atoms, 50 k-points): 3.5 min on 16 vCPUs (AMD EPYC)."]}}